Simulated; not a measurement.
{"formula": "LiCoO2", "space_group": "R-3m", "property": "lattice thermal conductivity", "of": {"temperature_K": 300}, "method": {"name": "the phonons' Boltzmann equation with three-phonon, four-phonon and isotope scattering, and wave-like tunnelling between branches, on forces from r²SCAN+U", "program": "The DFT code, phono3py 4.13 and FourPhonon 1.3, with our own scripts for the force constants", "known_error": "In our test of r²SCAN near 300 K on 44 crystals that are bonded in three dimensions, it lay typically 13% above single crystals' measured values and 50% above polycrystals', and one in ten was off by a factor of 2."}, "notes": ["The conductivity is a mean over directions, for the perfect lattice as it is at 0 K, whether or not that survives to this temperature.", "The force constants were fitted to the forces in 108 randomly displaced supercells, with Born charges found by perturbation theory with r²SCAN+U.", "The strongest bonds set the cubic forces' share, which says little of a loosely held atom.", "The carriers' medians are weighted by the heat that each mode carries, and that of the free path needn't be the product of the other two. These medians follow whichever modes still carry the heat, so more scattering can raise them.", "The carriers' speed along a direction is only its part that way, and the figures that name no direction are of the mean.", "Branches are counted from the lowest at each wavevector.", "The phonons' mesh has 3,249 wavevectors, and a listed mode's share of the heat is that of all its equivalent wavevectors together. The modes nearest Γ also stand for the longer waves that the mesh misses, so their shares, and those of the lowest frequencies, depend on the mesh. The four-phonon rates are sampled at random, so the lifetime and share of a mode that is scattered mostly that way can be far off.", "Tunnelling between branches is in the conductivity, and is left out of the shares of the heat and of the medians.", "The grains' walls are taken to scatter every phonon. The values by axis within one grain include tunnelling.", "The crystal is taken as perfectly ordered, and any mixing of its elements on one kind of site, as in a solid solution, would usually lower the conductivity, and greatly if their masses differ widely.", "Wavevectors q are in the reciprocal axes of the conventional cell.", "The remaining notes are on the crystal's structure and ground state.", "In a compound of low-spin Fe, Co or Ni without moments, the gap in r²SCAN+U can be too wide as well as too narrow."], "values": {"conductivity_W_per_m_K": 30, "conductivity_by_axis_W_per_m_K": {"a": 41, "b": 41, "c": 8.3}, "isotopically_pure_conductivity_W_per_m_K": 31, "conductivity_in_100_nm_grains_W_per_m_K": 22, "conductivity_by_axis_within_one_100_nm_grain_W_per_m_K": {"a": 30, "b": 30, "c": 4.9}, "frequency_below_which_heat_is_carried_in_100_nm_grains_cm-1": {"50%": 217, "90%": 339}, "percent_of_heat_by_the_lowest_three_branches_in_100_nm_grains": 81, "lattice_thermal_diffusivity_mm2_per_s": 8.3, "isochoric_heat_capacity_MJ_per_m3_K": 3.64, "heat_carriers": {"median_free_path_nm": 29, "median_speed_km_per_s": 5.1, "median_lifetime_ps": 5.4, "percent_of_heat_capacity_that_carries_half_the_heat": 3.6}, "heat_carriers_along_the_best_direction": {"median_speed_km_per_s": 4.4, "median_lifetime_ps": 5.3, "percent_of_heat_capacity_that_carries_half_the_heat": 2.4}, "heat_carriers_along_the_worst_direction": {"median_speed_km_per_s": 3.4, "median_lifetime_ps": 13, "percent_of_heat_capacity_that_carries_half_the_heat": 0.25}, "frequency_below_which_heat_is_carried_cm-1": {"50%": 198, "90%": 325}, "percent_of_heat_by_frequency_cm-1": {"0 to 50": 4, "50 to 100": 14, "100 to 150": 13, "150 to 200": 22, "200 to 250": 23, "250 to 300": 10, "300 to 350": 10, "350 to 400": 1, "over 400": 5}, "percent_of_heat_by_branch": {"1": 21, "2": 35, "3": 29, "4": 9, "5": 1, "6": 1, "7 to 12": 4}, "modes_that_carry_the_most_heat": [{"branch": 3, "at": "q = (1/19, 0, 0)", "equivalent_wavevectors": 6, "frequency_cm-1": 64, "speed_km_per_s": 8.8, "lifetime_ps": 28, "percent_of_heat": 2.9}, {"branch": 2, "at": "q = (1/19, 0, 1/3)", "equivalent_wavevectors": 6, "frequency_cm-1": 51, "speed_km_per_s": 4.7, "lifetime_ps": 61, "percent_of_heat": 1.8}, {"branch": 2, "at": "q = (1/19, 0, 0)", "equivalent_wavevectors": 6, "frequency_cm-1": 39, "speed_km_per_s": 5.4, "lifetime_ps": 42, "percent_of_heat": 1.6}, {"branch": 3, "at": "q = (2/19, 1/19, 0)", "equivalent_wavevectors": 12, "frequency_cm-1": 166, "speed_km_per_s": 8.4, "lifetime_ps": 9.8, "percent_of_heat": 1.2}, {"branch": 3, "at": "q = (1/19, 2/19, 1/3)", "equivalent_wavevectors": 12, "frequency_cm-1": 170, "speed_km_per_s": 8.1, "lifetime_ps": 10, "percent_of_heat": 1.1}, {"branch": 2, "at": "q = (1/19, 1/19, 2/3)", "equivalent_wavevectors": 12, "frequency_cm-1": 96, "speed_km_per_s": 4.6, "lifetime_ps": 29, "percent_of_heat": 1.1}, {"branch": 2, "at": "q = (2/19, 0, 1/3)", "equivalent_wavevectors": 6, "frequency_cm-1": 84, "speed_km_per_s": 5.2, "lifetime_ps": 41, "percent_of_heat": 1.1}, {"branch": 1, "at": "q = (1/19, 0, 1/3)", "equivalent_wavevectors": 6, "frequency_cm-1": 49, "speed_km_per_s": 4.9, "lifetime_ps": 34, "percent_of_heat": 1.1}], "heat_capacity_weighted_anharmonic_linewidth_percent_of_frequency": 1.4, "cubic_forces_at_classical_thermal_displacements_percent_of_harmonic": 14, "four_phonon_percent_of_heat_carrying_phonons_scattering": 16, "tunnelling_percent_of_conductivity": 1}, "measured": ["Measured: thermal conductivity 4 W/(m K) (polycrystal, 280 K, steady-state)."], "structure": {"cell": {"a": 2.807, "c": 14.002}, "sites": [["Li", "3a", 0, 0, 0], ["Co", "3b", 0, 0, 0.5], ["O", "6c", 0, 0, 0.2398]], "relaxed_in": "r²SCAN+U (U = 2.3 eV on Co)", "starting_structure": "a measured one from the Crystallography Open Database"}, "ground_state": {"method": "r²SCAN+U", "program": "dft", "energy_above_hull_meV_per_atom": 0, "magnetic_order": "none"}, "notes_on_the_results": {"notes": ["The conductivity would be 27% higher without four-phonon scattering, and 1% lower in the relaxation-time approximation.", "Our own correction for the longest sound waves, which phono3py's mesh samples poorly, gives 5% of the conductivity.", "By the fitted force constants, the lowest optical mode at Γ is 248 cm⁻¹, moving the atoms mostly perpendicular to c, with 93% of its kinetic energy on Li; and the lowest mode of the waves that double the cell, at q = (0, 0, 3/2), is 88 cm⁻¹, moving the atoms mostly perpendicular to c, with 67% of its kinetic energy on Co and 33% on O. A mode can be low because its atoms are heavy, so these shares needn't show which atom is held most loosely.", "A separate calculation of its harmonic spectrum, by frozen waves, found no imaginary mode at its own wavevectors."]}, "run_times": {"this_property": ["Drawing of randomly displaced supercells: 1 s on 4 vCPUs (AMD EPYC).", "r²SCAN+U single point, 112 runs: from 6 s (16 atoms, 3×3×3 k-mesh) to 19 s (32 atoms, 24 k-points) on 4 vCPUs (AMD EPYC), summing to 18 min.", "r²SCAN+U DFPT permittivity and Born charges with their ground state (4 atoms, 500 k-points, further k-points of its own for the field's response): 11 s on 4 vCPUs (AMD EPYC).", "phono3py and FourPhonon, phonon Boltzmann transport with three-phonon scattering and randomly sampled four-phonon processes, after a fit of force constants to given forces (4 atoms, 3,249 three-phonon q-points): 2.1 min on 16 vCPUs (AMD EPYC).", "Together these used 1.8 vCPU-hours."]}}